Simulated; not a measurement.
{"subject": "InGaZnO₄ with Y on 25% of the Zn sites (3.1×10²¹ cm⁻³)", "series": ["Dopants on 25% of the Zn sites of InGaZnO₄ (3.1×10²¹ cm⁻³)", "Y on Zn in InGaZnO₄"], "host": {"name": "InGaZnO₄", "space_group": "R3m", "conventional_vectors_ang": {"a": [-1.655, 2.867, 0.0], "b": [3.311, 0.0, 0.0], "c": [0.0, 0.0, -25.765]}, "about": "Its lattice was relaxed beforehand in our DFT code, with r²SCAN. It's a crystal with its Ga and Zn in separate layers. Real IGZO has those mixed, and in transistors is mostly amorphous.", "conduction_edge_at": "Γ", "valence_edge_at": "0.33 of the way from Γ to Z"}, "cell": {"about": "One neutral dopant in a periodic cell with the undoped lattice, so the dopants form an ordered array, all of them substitutional, with no pairs, clusters or compensating defects. It doesn't show whether so much can be dissolved, or how much of it would be active in a real sample. In particular, one neutral dopant can't form a negative DX centre by taking another's electron.", "formula": "Zn3In4Ga4O16Y", "nearest_dopants_apart_ang": 6.6, "vectors_ang": [[-3.311, 5.734, 0.0], [6.621, 0.0, 0.0], [0.0, -3.823, -8.588]]}, "structure": {"method": "r²SCAN in VASP 6.6.1 (our patched build), on a k-mesh of 4×4×4, shifted off Γ, with our own optimiser. PBEsol first relaxed 6 starts with no symmetry in a cell of 63 atoms: the dopant on its site, with its neighbours moved out or in, with a bond broken in either of two ways, and shaken. r²SCAN then relaxed the lowest few there, each with the symmetry that it nearly had, and the best once more with no symmetry and a bond stretched. The lowest, and up to three others that might be lower at this concentration, were then relaxed in this cell. A form with less symmetry is taken only if it's lower by about 0.03 eV. In r²SCAN, a dopant whose valence differs from the replaced atom's began with a moment, and unless one is given lost it, or was lower without it. A hybrid's own relaxation, which wasn't run, might trap a carrier that this leaves free.", "site": "Zn site, beside 4 O", "point_group": "3m", "keeps_the_site's_symmetry": true, "dopant's_move_ang": 0.01, "bonds_ang": ["O 2.115", "O 2.122", "O 2.122", "O 2.122"], "the_replaced_atom's_bonds_ang": ["O 1.969", "O 1.993", "O 1.993", "O 1.993"], "atoms_near_the_dopant_ang": ["Y 0.000 0.000 0.000", "O 0.000 0.000 -2.115", "O 1.764 -1.018 0.597", "O -1.764 -1.018 0.597", "O 0.000 2.036 0.597", "O 0.000 0.000 2.391", "Ga 1.677 -0.968 2.590", "Ga -1.677 -0.968 2.590", "Ga 0.000 1.936 2.590"]}, "lattice_strain": {"method": "r²SCAN in VASP 6.6.1 (our patched build): the doped cell's stress, less the undoped cell's and corrected for the plane waves' cutoff and the forces left on its atoms, over the host's stiffness. This is the strain that would free the cell, to first order, averaged over the dopant's orientations. It includes the free carriers' own effect. The bands below are at the undoped lattice, and the gap's further change is the undoped host's under this strain, in r²SCAN.", "known_error": "Against measured lattices, for 17 dopants in Si, Ge, diamond, GaAs, GaSb and two oxides, the median error in the strain over the dopants' density was 0.25 Å³, or 9%, with every sign right, which passed our check. In those oxides, Nb's in SrTiO₃ was 1% too large, and Sn's in In₂O₃ 37% too small. It has no layered host.", "mean_linear_strain_percent": 1.484, "by_axis_percent": {"across c": 1.035, "along c": 2.381}, "linear_strain_over_the_dopants'_density_ang3": 4.84, "gap's_further_change_eV": -0.194}, "bands": {"method": "Each method is a self-consistent run in VASP 6.6.1 (our patched build) on the structure above, with a Gaussian smearing of 0.08 eV and no spin–orbit coupling. Our own script unfolds its orbitals by projecting them on the host's Bloch states. A doped cell's band edge is where most of the weight of the host's edge state has gone, so the dopant's own states may lie in the gap beyond it. Where the dopant splits degenerate states, an edge or valley is the mean of those that fold onto one k-point of the cell. Changes are from the same cell with no dopant, and an edge's own shift is against the mean potential at the cores of the host's atoms beyond the dopant's neighbours. A share on an atom is that of the weight within all the atoms' spheres. Carriers count as free where over half of their orbital (or 35%, if that gives a whole number of them) lies on the host's few states nearest the edge, or nearly all on its nearest dozen, and the edge itself holds some. Two filled orbitals that share one such state evenly count as one. The plane waves reach 430 eV, with the PAW files Ga_d_GW, In_d_GW, O_GW, Y_sv and Zn_GW. The undoped host's Fermi surface for that many carriers comes from fine k-meshes of its primitive cell, in the same method, at 0 K, and gives the rigid bands' values. The unfolded band's shift and slope at 2 pairs of k-points then give the values with the dopant, and those with the same carriers in a uniform background in its place. Those points lie away from the array's Bragg planes, on HSE06's surface for the nearest of 0.5, 1, 2 or 3 carriers in the cell. An ordered array also slows an orbital just by mixing in the host's states that it folds nearby, as a random alloy wouldn't. So the slope is divided by that which the same mixture of up to 14 of the nearest would have in the rigid bands. The Fermi level and the edges keep the array's repulsion between those states, except among nearly level ones, whose mean is taken. The optical mass is ne²/ε₀ωp², with ωp unscreened, so a measured plasma edge lies lower by about √ε∞. It has no enhancement by phonons. None of these functionals has the carriers' dynamical screening, which narrows a real doped crystal's gap, and only the hybrid has part of their exchange. The absorption edge is the lowest vertical transition that the carriers don't block, whether or not it's allowed, with no excitons or band tails. The band that holds no carriers is taken to shift as its edge does. The array folds host states near the conduction edge onto each other, and the dopant's self-consistent potential mixes them. The scattering potential is the root-mean-square matrix element between those that first become nearly level, about 2.69 eV from the edge and 1.12 Å⁻¹ apart, times the cell's volume. Where a second band is nearly level at the same wavevector, the mean includes the element with it too, which may be zero by symmetry. In the Born approximation the rate of scattering between them goes as its square. It isn't a mobility, and says nothing of scattering between other states. It's left out where the dopant mixes them strongly with further levels.", "known_error": "The masses missed our check against measured plasma energies: for 10 pairs of host and dopant, HSE06's median error was 32%, and the meta-GGAs' 19 to 34%. In HSE06, Mo in In₂O₃ got no mass, and counts as a miss. P in Ge was within 1%, Sn in In₂O₃ about 10% too light, C in GaAs 45% too heavy, and Nb in SrTiO₃ 65% too light. Two labs' masses for Al in ZnO themselves differ by a factor of 1.8. The rise of the absorption edge, or of the Fermi level over the valence edge, missed our check: for 10 donors in oxides and GaN, HSE06's was always above the measured one, by a median of 0.24 eV, or 82%, and the meta-GGAs' by 0.23 to 0.29 eV. It had the right order in 39 of the 41 pairs of one lab's samples that differ by over 0.05 eV. The gap's narrowing by carriers missed our check: for Si in β-Ga₂O₃ and Zn in GaAs, HSE06 gave only about 12% of that inferred from measurements, and the meta-GGAs about 5%. In our tests on F in ZnO and Al in Si, a cutoff of 620 eV with finer grids moved the meta-GGAs' change of gap, Fermi level and mass by at most 1%. For Al in 54 atoms of Si, a finer k-mesh moved HSE06's by 3%, 1% and under 1%. The array's shape matters. For 147 dopants in two shapes of cell, scaled to one concentration, r²SCAN's change of gap differed by a median of 0.012 eV (28% of it), and for one in ten by over 0.04 eV, or more than its own size. Between two shapes of cell, for 120 donors and acceptors in r²SCAN, the dopant's effect on the Fermi level differed by a median of 0.006 eV (2% of its depth), and for one in ten by over 0.04 eV (9%). Its effect on the mass differed by under 4% of the mass for nine in ten. ", "HSE06, a screened hybrid": {"k_mesh": "3×3×3, through Γ", "spin": "It was run without spin.", "outcome": "Each dopant gives 1 free electron to the host's conduction band, or 3.1×10²¹ cm⁻³.", "undoped_gap_eV": 2.996, "conduction_edge": {"shift_eV": -0.27, "weight_kept_percent": 93, "on_the_dopant_percent": 3.0}, "valence_edge": {"note": "It isn't well defined, since the dopant spreads its weight over levels that lie well apart.", "split_between": [{"shift_eV": -0.903, "weight_percent": 25}, {"shift_eV": -0.756, "weight_percent": 11}, {"shift_eV": -0.365, "weight_percent": 27}]}, "free_electrons": {"with_the_dopant": {"fermi_level_above_the_conduction_edge_eV": 2.054, "optical_mass_in_electron_masses": 0.61, "unscreened_plasma_energy_eV": 2.63}, "undoped_in_a_uniform_background": {"gap_change_eV": -0.244, "fermi_level_above_the_conduction_edge_eV": 2.116, "absorption_edge's_rise_eV": 1.874, "optical_mass_in_electron_masses": 0.607, "unscreened_plasma_energy_eV": 2.64}, "undoped_with_rigid_bands": {"fermi_level_above_the_conduction_edge_eV": 2.006, "absorption_edge's_rise_eV": 2.008, "optical_mass_in_electron_masses": 0.634, "optical_mass_by_axis": {"across c": 0.532}, "unscreened_plasma_energy_eV": 2.58, "states_at_the_fermi_level_per_eV_cm3": 3.2e+21}}, "band_at_the_fermi_surface": {"slope_over_the_undoped_band's": 1.04, "at_each_pair_of_k_points": [1.04, 1.04], "with_only_the_seven_nearest_put_down_to_the_array": 1.03, "with_the_array's_own_slowing": 1.02, "weight_kept_percent": 93, "on_the_dopant_percent": 2.8, "mostly_in_its_shell": "s", "on_the_replaced_atom_when_undoped_percent": 2.0}, "scattering_potential_for_electrons_eV_ang3": 33.0}, "r²SCAN, a meta-GGA": {"k_mesh": "6×6×6, shifted off Γ", "spin": "It was run without spin.", "outcome": "Each dopant gives 1 free electron to the host's conduction band, or 3.1×10²¹ cm⁻³.", "undoped_gap_eV": 1.748, "conduction_edge": {"shift_eV": 0.001, "weight_kept_percent": 92, "on_the_dopant_percent": 2.9}, "valence_edge": {"note": "It isn't well defined, since the dopant spreads its weight over levels that lie well apart.", "split_between": [{"shift_eV": -1.007, "weight_percent": 8}, {"shift_eV": -0.882, "weight_percent": 22}, {"shift_eV": -0.474, "weight_percent": 43}]}, "free_electrons": {"with_the_dopant": {"fermi_level_above_the_conduction_edge_eV": 1.926, "optical_mass_in_electron_masses": 0.654, "unscreened_plasma_energy_eV": 2.54}, "undoped_in_a_uniform_background": {"gap_change_eV": -0.003, "fermi_level_above_the_conduction_edge_eV": 1.997, "absorption_edge's_rise_eV": 1.996, "optical_mass_in_electron_masses": 0.653, "unscreened_plasma_energy_eV": 2.55}, "undoped_with_rigid_bands": {"fermi_level_above_the_conduction_edge_eV": 1.979, "absorption_edge's_rise_eV": 1.981, "optical_mass_in_electron_masses": 0.655, "optical_mass_by_axis": {"across c": 0.56}, "unscreened_plasma_energy_eV": 2.54, "states_at_the_fermi_level_per_eV_cm3": 3.4e+21}}, "band_at_the_fermi_surface": {"slope_over_the_undoped_band's": 1.0, "at_each_pair_of_k_points": [1.0, 1.0], "with_only_the_seven_nearest_put_down_to_the_array": 0.99, "with_the_array's_own_slowing": 0.98, "weight_kept_percent": 93, "on_the_dopant_percent": 2.6, "mostly_in_its_shell": "s", "on_the_replaced_atom_when_undoped_percent": 1.9}, "scattering_potential_for_electrons_eV_ang3": 30.0}, "TASK, a meta-GGA made for band gaps": {"k_mesh": "6×6×6, shifted off Γ", "spin": "It was run without spin.", "outcome": "Each dopant gives 1 free electron to the host's conduction band, or 3.1×10²¹ cm⁻³.", "undoped_gap_eV": 2.669, "conduction_edge": {"shift_eV": -0.086, "weight_kept_percent": 93, "on_the_dopant_percent": 2.6}, "valence_edge": {"note": "It isn't well defined, since the dopant spreads its weight over levels that lie well apart.", "split_between": [{"shift_eV": -0.996, "weight_percent": 21}, {"shift_eV": -0.54, "weight_percent": 50}]}, "free_electrons": {"with_the_dopant": {"fermi_level_above_the_conduction_edge_eV": 1.871, "optical_mass_in_electron_masses": 0.646, "unscreened_plasma_energy_eV": 2.56}, "undoped_in_a_uniform_background": {"gap_change_eV": -0.074, "fermi_level_above_the_conduction_edge_eV": 1.933, "absorption_edge's_rise_eV": 1.862, "optical_mass_in_electron_masses": 0.646, "unscreened_plasma_energy_eV": 2.56}, "undoped_with_rigid_bands": {"fermi_level_above_the_conduction_edge_eV": 1.899, "absorption_edge's_rise_eV": 1.901, "optical_mass_in_electron_masses": 0.652, "optical_mass_by_axis": {"across c": 0.548}, "unscreened_plasma_energy_eV": 2.55, "states_at_the_fermi_level_per_eV_cm3": 3.3e+21}}, "band_at_the_fermi_surface": {"slope_over_the_undoped_band's": 1.01, "at_each_pair_of_k_points": [1.01, 1.01], "with_only_the_seven_nearest_put_down_to_the_array": 0.99, "with_the_array's_own_slowing": 0.98, "weight_kept_percent": 94, "on_the_dopant_percent": 2.4, "mostly_in_its_shell": "s", "on_the_replaced_atom_when_undoped_percent": 1.9}, "scattering_potential_for_electrons_eV_ang3": 33.0}, "LAK, a meta-GGA made for gaps and bonding": {"k_mesh": "6×6×6, shifted off Γ", "spin": "It was run without spin.", "outcome": "Each dopant gives 1 free electron to the host's conduction band, or 3.1×10²¹ cm⁻³.", "undoped_gap_eV": 1.981, "conduction_edge": {"shift_eV": 0.03, "weight_kept_percent": 93, "on_the_dopant_percent": 3.1}, "valence_edge": {"note": "It isn't well defined, since the dopant spreads its weight over levels that lie well apart.", "split_between": [{"shift_eV": -0.926, "weight_percent": 22}, {"shift_eV": -0.496, "weight_percent": 46}]}, "free_electrons": {"with_the_dopant": {"fermi_level_above_the_conduction_edge_eV": 1.893, "optical_mass_in_electron_masses": 0.644, "unscreened_plasma_energy_eV": 2.56}, "undoped_in_a_uniform_background": {"gap_change_eV": 0.034, "fermi_level_above_the_conduction_edge_eV": 1.961, "absorption_edge's_rise_eV": 1.998, "optical_mass_in_electron_masses": 0.641, "unscreened_plasma_energy_eV": 2.57}, "undoped_with_rigid_bands": {"fermi_level_above_the_conduction_edge_eV": 1.952, "absorption_edge's_rise_eV": 1.954, "optical_mass_in_electron_masses": 0.642, "optical_mass_by_axis": {"across c": 0.554}, "unscreened_plasma_energy_eV": 2.57, "states_at_the_fermi_level_per_eV_cm3": 3.4e+21}}, "band_at_the_fermi_surface": {"slope_over_the_undoped_band's": 1.0, "at_each_pair_of_k_points": [1.0, 1.0], "with_only_the_seven_nearest_put_down_to_the_array": 0.98, "with_the_array's_own_slowing": 0.98, "weight_kept_percent": 93, "on_the_dopant_percent": 2.9, "mostly_in_its_shell": "s", "on_the_replaced_atom_when_undoped_percent": 2.0}, "scattering_potential_for_electrons_eV_ang3": 30.0}}, "run_times": ["PBEsol relaxation of a doped cell in VASP, 6 runs (63 atoms): 246 to 413 s each on 8 vCPUs (AMD EPYC, Intel Xeon).", "r²SCAN relaxation of a doped cell in VASP, 2 runs (63 atoms): 2,662 to 4,019 s each on 32 vCPUs (AMD EPYC, Intel Xeon).", "r²SCAN relaxation of a doped cell in VASP (28 atoms): 1,313 s on 8 vCPUs (AMD EPYC).", "r²SCAN bands of the doped cell in VASP (28 atoms): 397 s on 16 vCPUs (Intel Xeon).", "r²SCAN stress of the doped cell in VASP (28 atoms): 610 s on 16 vCPUs (Intel Xeon).", "r²SCAN stress of the undoped cell in VASP (28 atoms): 1,023 s on 16 vCPUs (AMD EPYC).", "r²SCAN bands of the undoped cell in VASP (28 atoms): 681 s on 16 vCPUs (AMD EPYC).", "r²SCAN bands of the undoped cell with carriers in a uniform background in VASP (28 atoms): 618 s on 16 vCPUs (AMD EPYC).", "TASK bands of the doped cell in VASP (28 atoms): 757 s on 16 vCPUs (AMD EPYC).", "TASK bands of the undoped cell in VASP (28 atoms): 800 s on 16 vCPUs (Intel Xeon).", "TASK bands of the undoped cell with carriers in a uniform background in VASP (28 atoms): 610 s on 16 vCPUs (AMD EPYC).", "LAK bands of the doped cell in VASP (28 atoms): 492 s on 16 vCPUs (AMD EPYC).", "LAK bands of the undoped cell in VASP (28 atoms): 643 s on 16 vCPUs (AMD EPYC).", "LAK bands of the undoped cell with carriers in a uniform background in VASP (28 atoms): 654 s on 16 vCPUs (AMD EPYC).", "HSE06 bands of the doped cell in VASP (28 atoms): 3,413 s on 32 vCPUs (AMD EPYC).", "HSE06 bands of the undoped cell in VASP (28 atoms): 2,366 s on 32 vCPUs (AMD EPYC).", "HSE06 bands of the undoped cell with carriers in a uniform background in VASP (28 atoms): 2,464 s on 32 vCPUs (AMD EPYC)."]}